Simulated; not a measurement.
{"material": "amorphous SiO₂/largely crystalline HfO₂ with an oxide layer of 75% Ca and 25% La", "family": "dipole layers between amorphous silica and largely crystalline hafnia", "design": {"dopant": "La", "codopant": "Ca", "share": 75}, "added_cations_1e14_per_cm2": {"Ca": 5.44, "La": 1.81}, "method": "Learned potentials made this structure. NEP89 quenched the two films, and PET-MAD relaxed them, and then, with every mass set to 25 u, melted the middle of the stack at 5000 K, held it at 3200 K for 4.5 ps, cooled it to 1400 K in 9 ps and then to 100 K, and relaxed it. r²SCAN at 500 eV (PAW, Γ point, dipole correction) then relaxed it for up to 12 steps, towards 0.12 eV/Å. Atoms tagged 0 stayed where the potentials put them, and those tagged 2 moved as one body. The undoped stacks' and crystalline oxides' values were calculated beforehand in the DFT code, with the same PAW files. A threshold shift is the vacuum step of a blank, which is the same stack with a layer of HfO₂, less this stack's.", "check_against_measurements": "This method missed its check: for six elements, differences between mean shifts were 0.32 V off, where 0.25 was allowed and predicting no change gives 0.44. That supports a large change's direction, and not its size. The other quantities are unchecked. No measured shift was compared for Ca.", "limits": "There is no silicon channel, gate metal or fixed charge, and the layer was put at the interface by hand. The potentials have no explicit long-range electrostatics. PET-MAD's energies favour large dipoles more than r²SCAN's do, so it probably exaggerates differences between layers. The slab's free faces can set its gap. The melt's height is fixed by an assumed volume for each oxide, which the added thickness mostly repeats.", "note": "This is one small glass. Its step scatters from glass to glass by 0.6 to 1.2 V, depending on the layer, so only the mean of many is a prediction. A state's shares are as the DFT code divides it among the atoms, and another division would give other shares.", "zero_of_the_shifts": "The blank only adds HfO₂ to HfO₂, which should shift nothing, yet its vacuum step lies 0.26 ± 0.05 V from that of the stack with no layer, for an unknown cause. So the zero of these shifts is unsure by about that much, and those from the blank were mostly more negative than the measured ones.", "threshold_shift_of_all_cells_V": {"mean": -0.811, "standard_error": 0.077, "cells": 128, "mean_from_the_stack_with_no_layer": -0.547}, "r2SCAN": {"vacuum_step_hafnia_less_silica_eV": -2.571, "slab_gap_eV": 3.03, "highest_filled_state_shares": {"Si": 0.04, "O": 0.94, "Hf": 0.0, "La": 0.0, "Ca": 0.01}, "lowest_empty_state_shares": {"Si": 0.0, "O": 0.41, "Hf": 0.58, "La": 0.0, "Ca": 0.0}, "threshold_shift_V": 1.045, "largest_force_left_eV_per_angstrom": 0.057, "dopants": {"Ca": {"effective_coordination_number": 5.06, "oxygen_bond_angstrom": 2.374, "share_of_its_oxygens_on_Si": 0.67, "share_of_its_oxygens_on_Hf": 0.42}, "La": {"effective_coordination_number": 5.55, "oxygen_bond_angstrom": 2.444, "share_of_its_oxygens_on_Si": 0.17, "share_of_its_oxygens_on_Hf": 0.83}}, "Si_O_Si_bridges": 41, "oxygens_on_one_Si": 14, "O_O_bonds": 0}, "structure_from_the_learned_potentials": {"cell_angstrom": [10.5, 10.5, 29.0], "elements": "Si Si O O Si O Si O Si Si O O O O O O Si O O Si O O Si O O O O O Si O O O O Si O O Si Si O O Si O Si Si O O Si Si O O O O O O Si O O O O O O O Si O O Si O Si Si O O Si O O O Hf Hf O Hf Hf O Hf Hf O O O O O O Hf O O O O O O O O O Hf Hf O O O Hf Hf O O O Hf O O O O Hf O Hf O O Hf Hf O Hf Hf Hf Hf O O O O O Hf O Hf O O O O O Hf O O O Hf O O O O O La O La Ca Ca O Ca Ca Ca Ca O O", "tags": "10101111000111100010000110110000000110011110001110101001110001100001000111221222111212212211122122212112111212222121112212112121112222112121112211111111111111111", "positions_angstrom": [[1.317, 3.819, 13.217], [3.743, 7.962, 6.335], [8.755, 5.061, 11.585], [6.683, 7.696, 8.23], [10.216, 4.956, 10.935], [1.37, 8.044, 9.591], [4.64, 9.694, 12.324], [2.693, 5.615, 9.392], [7.82, 4.75, 7.388], [2.595, 2.684, 7.665], [5.491, 1.182, 6.502], [0.21, 2.757, 13.697], [7.674, 7.048, 13.071], [3.808, 0.601, 12.787], [5.315, 10.055, 10.83], [7.615, 5.301, 8.907], [2.109, 6.927, 8.645], [10.08, 1.79, 8.501], [6.56, 6.634, 10.712], [6.416, 6.373, 9.115], [4.412, 10.348, 8.464], [3.906, 3.559, 7.984], [4.159, 0.345, 6.927], [5.952, 9.318, 13.152], [3.392, 8.638, 12.338], [9.396, 4.462, 7.225], [4.794, 3.043, 12.773], [4.126, 1.759, 10.52], [6.806, 7.455, 6.619], [1.114, 6.364, 7.513], [6.284, 1.548, 8.998], [2.072, 2.208, 9.101], [2.573, 7.153, 5.483], [4.028, 4.717, 9.105], [5.128, 5.672, 8.452], [2.358, 2.908, 12.327], [10.196, 7.826, 9.694], [6.64, 1.864, 7.433], [7.368, 5.939, 6.363], [4.147, 5.773, 12.9], [9.527, 1.888, 14.416], [0.797, 5.052, 12.2], [5.683, 10.247, 16.112], [9.496, 8.738, 6.691], [3.752, 9.564, 6.035], [1.523, 3.654, 6.991], [3.702, 2.039, 12.067], [0.569, 2.086, 9.757], [4.568, 4.372, 10.591], [0.493, 5.216, 5.295], [0.044, 3.562, 10.24], [6.892, 3.44, 7.156], [1.849, 4.714, 14.462], [9.544, 8.254, 8.252], [1.056, 6.641, 5.921], [10.252, 6.201, 9.904], [9.757, 8.638, 10.981], [0.618, 0.986, 10.875], [3.296, 7.754, 7.9], [2.926, 1.389, 6.774], [8.011, 1.134, 7.035], [6.127, 1.187, 15.623], [4.905, 4.597, 12.17], [10.473, 7.84, 5.738], [5.292, 7.533, 6.003], [9.605, 1.288, 7.007], [10.063, 10.273, 6.625], [5.062, 0.685, 9.712], [0.107, 3.94, 6.287], [7.954, 8.522, 6.148], [10.096, 2.412, 5.899], [7.46, 5.956, 11.95], [8.674, 2.433, 19.468], [0.589, 9.338, 20.047], [1.838, 3.938, 21.888], [8.558, 0.437, 23.27], [3.998, 3.903, 19.638], [4.557, 7.443, 21.694], [3.311, 0.439, 23.279], [5.972, 2.188, 22.169], [3.958, 4.4, 17.697], [0.202, 9.276, 15.95], [1.66, 0.428, 19.001], [9.809, 3.941, 21.683], [8.584, 8.713, 19.427], [9.808, 0.44, 21.687], [4.607, 2.192, 23.646], [5.693, 9.122, 20.104], [4.557, 0.443, 21.691], [0.725, 5.689, 22.169], [7.132, 0.332, 18.849], [1.844, 8.025, 15.565], [5.722, 2.387, 20.033], [9.806, 7.44, 21.684], [1.838, 7.441, 21.889], [4.854, 10.26, 17.589], [9.856, 2.192, 23.643], [7.416, 9.19, 23.693], [7.415, 5.685, 23.698], [3.308, 8.605, 16.809], [5.972, 9.189, 22.171], [0.75, 2.106, 20.03], [8.708, 5.093, 19.042], [2.165, 2.189, 23.705], [10.402, 7.584, 19.208], [8.961, 0.295, 19.712], [4.736, 7.59, 18.217], [2.166, 9.19, 23.704], [6.782, 3.921, 17.512], [3.31, 7.439, 23.281], [7.087, 0.439, 21.878], [4.557, 3.946, 21.694], [1.837, 0.439, 21.891], [7.043, 9.405, 16.52], [0.725, 2.189, 22.173], [3.187, 9.676, 19.619], [5.463, 5.741, 17.16], [5.727, 5.197, 19.86], [9.857, 9.185, 23.644], [8.561, 7.436, 23.27], [7.203, 3.87, 19.39], [7.414, 2.187, 23.692], [4.907, 0.493, 19.488], [6.824, 8.638, 18.41], [0.724, 9.188, 22.172], [10.308, 3.896, 19.423], [7.088, 3.939, 21.879], [10.047, 7.719, 17.238], [10.03, 0.765, 15.503], [1.999, 7.514, 18.432], [7.084, 7.437, 21.886], [3.31, 3.939, 23.28], [9.856, 5.686, 23.64], [8.56, 3.936, 23.268], [0.478, 5.769, 20.04], [1.927, 10.134, 17.139], [4.607, 5.69, 23.655], [10.164, 8.821, 14.19], [2.164, 5.69, 23.7], [3.536, 7.557, 19.801], [6.484, 5.568, 15.489], [3.989, 6.64, 16.024], [4.609, 9.192, 23.65], [5.97, 5.687, 22.177], [8.479, 1.216, 13.391], [8.643, 3.009, 15.306], [4.6, 9.256, 15.396], [3.294, 1.829, 19.221], [3.112, 5.606, 20.019], [8.541, 5.297, 16.433], [0.302, 4.163, 17.554], [2.034, 5.432, 16.688], [8.341, 9.296, 12.825], [1.322, 9.635, 11.537], [7.14, 6.796, 17.733], [8.129, 1.395, 16.893], [5.602, 7.276, 14.145], [2.308, 6.87, 13.44], [6.749, 2.592, 13.971], [6.499, 4.729, 12.485], [10.104, 0.364, 18.174]]}, "structure_after_r2SCAN": {"cell_angstrom": [10.5, 10.5, 29.0], "elements": "Si Si O O Si O Si O Si Si O O O O O O Si O O Si O O Si O O O O O Si O O O O Si O O Si Si O O Si O Si Si O O Si Si O O O O O O Si O O O O O O O Si O O Si O Si Si O O Si O O O Hf Hf O Hf Hf O Hf Hf O O O O O O Hf O O O O O O O O O Hf Hf O O O Hf Hf O O O Hf O O O O Hf O Hf O O Hf Hf O Hf Hf Hf Hf O O O O O Hf O Hf O O O O O Hf O O O Hf O O O O O La O La Ca Ca O Ca Ca Ca Ca O O", "tags": "10101111000111100010000110110000000110011110001110101001110001100001000111221222111212212211122122212112111212222121112212112121112222112121112211111111111111111", "positions_angstrom": [[1.266, 3.682, 13.051], [3.743, 7.962, 6.335], [8.747, 4.983, 11.559], [6.683, 7.696, 8.23], [10.189, 4.899, 10.866], [1.346, 7.997, 9.617], [4.636, 9.623, 12.262], [2.698, 5.616, 9.4], [7.82, 4.75, 7.388], [2.595, 2.684, 7.665], [5.491, 1.182, 6.502], [0.148, 2.612, 13.484], [7.713, 6.944, 13.073], [3.87, 0.55, 12.776], [5.383, 10.028, 10.814], [7.615, 5.301, 8.907], [2.109, 6.927, 8.645], [10.08, 1.79, 8.501], [6.574, 6.629, 10.717], [6.416, 6.373, 9.115], [4.412, 10.348, 8.464], [3.906, 3.559, 7.984], [4.159, 0.345, 6.927], [5.943, 9.22, 13.111], [3.376, 8.601, 12.215], [9.396, 4.462, 7.225], [4.727, 3.009, 12.763], [4.144, 1.709, 10.495], [6.806, 7.455, 6.619], [1.114, 6.364, 7.513], [6.284, 1.548, 8.998], [2.072, 2.208, 9.101], [2.573, 7.153, 5.483], [4.028, 4.717, 9.105], [5.128, 5.672, 8.452], [2.325, 2.796, 12.192], [10.18, 7.777, 9.669], [6.64, 1.864, 7.433], [7.368, 5.939, 6.363], [4.128, 5.729, 12.823], [9.48, 1.695, 14.155], [0.782, 4.989, 12.119], [5.626, 9.892, 15.724], [9.496, 8.738, 6.691], [3.752, 9.564, 6.035], [1.523, 3.654, 6.991], [3.695, 1.962, 12.021], [0.579, 2.023, 9.752], [4.57, 4.304, 10.56], [0.493, 5.216, 5.295], [0.02, 3.485, 10.239], [6.892, 3.44, 7.156], [1.811, 4.52, 14.316], [9.544, 8.254, 8.252], [1.056, 6.641, 5.921], [10.22, 6.147, 9.856], [9.667, 8.558, 10.942], [0.62, 0.902, 10.847], [3.296, 7.754, 7.9], [2.926, 1.389, 6.774], [8.011, 1.134, 7.035], [6.137, 0.853, 15.393], [4.887, 4.538, 12.127], [10.473, 7.84, 5.738], [5.292, 7.533, 6.003], [9.605, 1.288, 7.007], [10.063, 10.273, 6.625], [5.091, 0.653, 9.698], [0.107, 3.94, 6.287], [7.954, 8.522, 6.148], [10.096, 2.412, 5.899], [7.465, 5.884, 11.918], [8.648, 2.055, 19.083], [0.516, 8.979, 19.706], [1.783, 3.559, 21.54], [8.503, 0.058, 22.922], [3.969, 3.484, 19.275], [4.501, 7.064, 21.347], [3.256, 0.06, 22.932], [5.917, 1.81, 21.821], [3.936, 4.003, 17.362], [0.252, 9.043, 15.656], [1.626, 0.066, 18.678], [9.754, 3.563, 21.336], [8.526, 8.35, 19.065], [9.752, 0.061, 21.34], [4.552, 1.814, 23.298], [5.713, 8.809, 19.786], [4.502, 0.064, 21.344], [0.67, 5.31, 21.822], [7.127, -0.046, 18.434], [1.806, 7.65, 15.405], [5.699, 1.996, 19.695], [9.751, 7.062, 21.337], [1.782, 7.062, 21.542], [4.892, 9.826, 17.281], [9.8, 1.813, 23.296], [7.36, 8.811, 23.346], [7.36, 5.306, 23.351], [3.303, 8.284, 16.59], [5.917, 8.81, 21.824], [0.708, 1.732, 19.687], [8.668, 4.744, 18.745], [2.109, 1.811, 23.357], [10.317, 7.218, 18.849], [8.937, -0.107, 19.348], [4.698, 7.203, 18.025], [2.11, 8.811, 23.356], [6.762, 3.511, 17.214], [3.254, 7.061, 22.934], [7.032, 0.06, 21.53], [4.502, 3.568, 21.346], [1.782, 0.061, 21.544], [6.87, 8.856, 16.051], [0.669, 1.81, 21.825], [3.154, 9.28, 19.215], [5.449, 5.356, 16.885], [5.677, 4.804, 19.511], [9.801, 8.807, 23.296], [8.506, 7.057, 22.923], [7.185, 3.5, 19.077], [7.359, 1.808, 23.345], [4.9, 0.113, 19.143], [6.744, 8.286, 18.036], [0.668, 8.81, 21.825], [10.267, 3.539, 19.078], [7.032, 3.561, 21.531], [9.982, 7.38, 16.871], [9.953, 0.537, 15.224], [1.887, 7.167, 18.166], [7.029, 7.058, 21.538], [3.254, 3.56, 22.933], [9.801, 5.308, 23.293], [8.505, 3.558, 22.921], [0.425, 5.404, 19.706], [1.898, 9.845, 16.797], [4.552, 5.311, 23.308], [10.552, 8.803, 13.764], [2.109, 5.311, 23.353], [3.41, 7.123, 19.51], [6.444, 5.186, 15.218], [4.018, 6.382, 15.825], [4.554, 8.813, 23.302], [5.915, 5.308, 21.829], [8.411, 1.069, 13.132], [8.604, 2.8, 15.065], [4.374, 9.049, 15.081], [3.268, 1.439, 18.873], [3.029, 5.167, 19.64], [8.546, 5.026, 16.129], [0.234, 3.834, 17.222], [2.01, 5.163, 16.468], [8.272, 9.205, 12.644], [1.156, 9.567, 11.731], [7.104, 6.42, 17.463], [8.092, 1.216, 16.648], [5.603, 7.128, 14.044], [2.241, 6.797, 13.227], [6.68, 2.425, 13.819], [6.482, 4.658, 12.41], [10.083, -0.027, 17.812]]}, "run_times": ["melt and quench of 2 cells with the learned potential PET-MAD, 64 runs (161 atoms): 1,942 to 5,912 s each on 4 vCPUs (AMD EPYC, Intel Xeon).", "r²SCAN relaxation, 128 runs (161 atoms): 113 to 760 s each on 16 vCPUs (AMD EPYC, Intel Xeon).", "HSE06 single point, 4 runs (161 atoms): 579 to 783 s each on 16 vCPUs (AMD EPYC, Intel Xeon)."]}